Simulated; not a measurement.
{"series": "Guests put into the same voids of amorphous TiSi, in which only the guest changes", "guest": "Sb", "host": "amorphous TiSi", "what": "One extra Sb atom, put in turn into each cell's roomiest void and the roomiest that lies 4.5 Å or more from that, and the lowest way that was found out of the place in which it comes to rest. That can be the site of a host atom, which it has pushed away. These are single hops, often uphill or with neighbours moving too, and not a path across the film.", "method": "Plane-wave PAW DFT in our DFT code, in neutral cells at the host's own lattice, with a Gaussian smearing of 0.1 eV and no vibrational terms. r²SCAN relaxed the atoms to about 0.025 eV/Å, and ran climbing-image elastic bands to 0.06, at the one k-point (¼, ¼, ¼) and without the program's default test that a top has only one unstable direction. Its energies are single points with a search for lower electronic states, on a shifted 2×2×2 mesh, with a smooth cutoff centred on 510 eV, and are extrapolated to no smearing. PBEsol and RPBE have the same structures, scaled to the host's volume in that functional, with no relaxation or search of their own, so a very low barrier can come out negative. They start from r²SCAN's state, or for a foreign guest from V to Ni afresh, with a moment on it.", "search": "The learned potential PET-MAD-S 1.6 let the guest fall, up to six times, to any lower state that it found within 2 Å or behind a barrier under 0.3 eV. It then pulled it in up to 16 directions until it rested in a well 2 Å or more away, and relaxed up to six of those paths. r²SCAN ran up to four of the lowest. From r²SCAN's start, another learned potential then made bands to up to 32 points around the guest, and r²SCAN ran up to three of the lowest. Where r²SCAN met a lower start, both searches proposed again from there, for up to six rounds in all. r²SCAN's lowest band from the last start that moves the guest 1.8 Å or more is given, with any that ends in a well preferred. In 1 of the voids a like guest's result pointed to a much lower path or site, so its path, or its whole structure with this guest in its place, was tried too, with more rounds from any lower start. ", "definitions": "The solution energy is the cell's with the guest, less the host's and that of an atom of the guest's element. Where the host relaxed to a lower state once the guest was taken out, that state is the reference (host_settled_by_eV). The barrier is the path's top over its start, and the top over the element is the sum of those two. Any settling of the glass along the path counts in its top and end. An element's reference is its crystal, relaxed in each functional: rhombohedral Sb. A rate is (kT/h) exp(−barrier/kT), with that prefactor assumed, for a guest that is already at the start. It ignores the hop back, and so is no rate of diffusion. Neighbours lie within 0.45 Å of the sum of the two covalent radii. Charges and volumes are Bader's, and are null where the program warned of unstable basins at or beside the guest, and for Be, whose charges proved erratic. Moments are Hirshfeld's, and in a host that is otherwise no magnet a small one on the cell alone may be an artefact. atoms_near lists those within 3.6 Å of the guest, by their x, y and z from it in Å. band is at the one k-point, and gives each image's distance of the guest from its start in Å, and its energy in eV. Of the other bands, an unfinished one was usually stopped as too high, so its top is no saddle, and one to no well ends under 0.05 eV below its top. band's_warnings are the program's own codes. estimated_change_at_a_relaxed_volume_eV comes from the pressures and the bulk modulus, and isn't included in any value.", "lab_check": "This missed its check. It rests on three loose measurements of Cu's activation energy, with a mark of 25% on average. The last probably includes the energy of solution, and our mean top over the element is 58% under it. We found no value that we could use for amorphous Ta–N, Ta–Si–N, Ti–Si–N, W–N or a carbide. In 32 scored cases in metallic glasses the same barrier was on average 53% off, and too low in all. So these single hops' barriers and rates shouldn't be taken for those of long-range diffusion. No solution energy was checked.", "known_errors": "Sites differ, so in nitrides and carbides a case's mean solution energy has a standard error of about 0.24 eV (34% of its typical size), and its mean barrier one of 0.23 eV (18%). In other hosts those are 0.16 eV (26%) and 0.18 eV (16%). A missed path leaves a barrier too high, and a missed site leaves a solution energy too high and usually its barrier too low. A settling of the glass that no run exposed counts as binding, and leaves a solution energy too low. The later rounds of the search lowered the first round's top by over 0.1 eV in 161 of 791 voids. In 5% of hops the motion across the top is chiefly the host's, so the barrier of the guest's own step may differ. In 15 cases, a search twice as hard from another seed moved 90 solution energies by a mean of 0.24 eV (31% of their mean size): 22 down and 14 up by over 0.1 eV, and at worst by 2.0. It moved 88 barriers by a mean of 0.29 eV (22% of their mean size): 22 down and 24 up by over 0.1 eV, and at worst by 2.5. It moved those 15 cases' mean barriers by a mean of 0.16 eV (12% of their mean size). Going from the one k-point to the mesh moved 1309 barriers of voids and vacancies by a mean of 0.05 eV (5% of their mean size), and a 3×3×3 mesh then moved 16 voids' barriers by a mean of 0.02 eV (1% of their mean size). VASP's r²SCAN, on the same structures, differed from 23 barriers by a mean of 0.005 eV (0.5% of their mean size). The test of a top's order left 13 voids' barriers unchanged, 12 of them in metallic glasses. Three more, in trial cells of nitrides, gave no comparison, as the repeat found a lower start. No larger cell was tried.", "the_host": {"cells": "3 periodic cells with no surface, chosen from four or five for a low energy and no strong Bragg peak, though so small a cell can be partly ordered or demixed. Learned potentials quenched them from the melt (NEP89, under 1 GPa, at about 2, 10 and 30 K/ps). The learned PET-MAD-S 1.6 annealed each briefly and kept whichever of 450 or more local disturbances, swaps of unlike atoms among them, lowered it, and r²SCAN relaxed it to about zero stress. Such a glass can still settle further, and a deposited film can be more porous, less pure or crystalline.", "atoms_in_a_cell": {"Si": 54, "Ti": 54}, "in_r²SCAN_without_spin": {"density_g_cm3": 4.21, "one_cell's_rough_bulk_modulus_GPa": 140, "states_at_the_Fermi_level_per_eV_and_atom": 0.58, "mean_Bader_charges_e": {"Si": -1.16, "Ti": 1.16}}}, "over_the_voids": {"solution_energy_eV": {"count": 6, "mean": {"r²SCAN": 0.93, "PBEsol": 0.84, "RPBE": 0.97}, "r²SCAN's_range": [-0.04, 1.21], "r²SCAN's_standard_error": 0.2, "methods'_agreement_beyond_0.05_eV": {"on_each_member's_sign": {"agree": 5, "disagree": 0, "too_close_to_tell": 1}, "on_each_pair's_order": {"agree": 11, "disagree": 1, "too_close_to_tell": 3}}}, "barrier_eV": {"count": 6, "mean": {"r²SCAN": 1.76, "PBEsol": 1.81, "RPBE": 1.6}, "r²SCAN's_range": [2.75], "r²SCAN's_standard_error": 0.34, "methods'_agreement_beyond_0.05_eV": {"on_each_member's_sign": {"agree": 6, "disagree": 0}, "on_each_pair's_order": {"agree": 14, "disagree": 0, "too_close_to_tell": 1}}}, "top_over_the_element_eV": {"count": 6, "mean": {"r²SCAN": 2.7, "PBEsol": 2.66, "RPBE": 2.57}, "r²SCAN's_range": [3.83], "methods'_agreement_beyond_0.05_eV": {"on_each_member's_sign": {"agree": 6, "disagree": 0}, "on_each_pair's_order": {"agree": 15, "disagree": 0}}}}, "voids": [{"cell": 1, "took_the_site_of_a_host_atom": "Si", "solution_energy_eV": {"r²SCAN": 1.13, "PBEsol": 0.86, "RPBE": 1.02}, "barrier_eV": {"PBEsol": 2.06, "RPBE": 1.85}, "top_over_the_element_eV": {"r²SCAN": 3.06, "PBEsol": 2.92, "RPBE": 2.87}, "end_over_start_eV": {"r²SCAN": 1.87, "PBEsol": 1.94, "RPBE": 1.77}, "log10_of_the_hop's_rate_per_s": {"100 °C": {"r²SCAN": -13.2, "PBEsol": -15.0, "RPBE": -12.1, "spread": 2.9}, "400 °C": {"r²SCAN": -1.3, "PBEsol": -2.3, "RPBE": -0.7, "spread": 1.6}}, "in_r²SCAN": {"start's_distance_from_the_void_Å": 1.5, "at_the_start": {"neighbours": {"Si": {"count": 3, "shortest_Å": 2.68, "mean_Å": 2.75}, "Ti": {"count": 7, "shortest_Å": 2.69, "mean_Å": 2.92}}, "charge_e": -0.72, "volume_Å³": 23.5, "moment_μB": 0.0}, "host_atoms_displaced_over_1_Å_at_the_start": {"Si": 3, "Ti": 2}, "rise_in_the_cell's_pressure_on_insertion_GPa": 1.97, "estimated_change_at_a_relaxed_volume_eV": {"solution_energy": -0.14, "barrier": -0.21}, "at_the_top": {"neighbours": {"Si": {"count": 4, "shortest_Å": 2.57, "mean_Å": 2.76}, "Ti": {"count": 5, "shortest_Å": 2.56, "mean_Å": 2.68}}, "charge_e": -0.82, "volume_Å³": 23.1, "moment_μB": 0.0, "atoms_near": "Ti -1.04 1.17 -2.02; Si 1.50 -2.07 -0.20; Ti 0.39 -1.57 2.07; Ti 2.06 1.62 -0.67; Ti -0.88 -2.31 -1.12; Si 2.16 0.47 1.66; Ti -2.73 -0.21 0.57; Si -0.17 2.79 -0.10; Si -0.49 0.91 2.73; Si -0.41 -0.95 -3.28; Si -2.44 2.43 -0.28; Si -1.78 -2.70 1.47"}, "moving_most_across_the_top": "the guest", "at_the_end": {"neighbours": {"Si": {"count": 3, "shortest_Å": 2.68, "mean_Å": 2.72}, "Ti": {"count": 5, "shortest_Å": 2.58, "mean_Å": 2.66}}, "charge_e": -0.78, "volume_Å³": 22.2, "moment_μB": 0.0}, "jump_Å": 3.09, "neighbours_left_behind": 6, "other_atoms_that_moved_over_1_Å": ["Ti 2.2", "Si 1.5"], "band": [[0.0, 0.0], [0.1, 0.31], [0.1, 0.61], [0.2, 0.29], [0.2, 0.49], [0.1, 0.36], [0.6, 0.7], [1.5, 1.4], [2.0, 1.82], [2.6, 1.93], [3.1, 1.81]], "other_bands'_tops_eV": ["2.59", "2.79", "1.20 (to no well)", "1.57 (to no well)", "2.64 (unfinished)"], "moved_with_spin": false, "rise_in_the_cell's_pressure_from_start_to_top_GPa": 1.13}}, {"cell": 1, "took_the_site_of_a_host_atom": "Si", "solution_energy_eV": {"r²SCAN": -0.04, "PBEsol": 0.24, "RPBE": 0.13}, "barrier_eV": {"r²SCAN": 2.49, "PBEsol": 2.45, "RPBE": 2.19}, "top_over_the_element_eV": {"r²SCAN": 2.44, "PBEsol": 2.68, "RPBE": 2.32}, "end_over_start_eV": {"r²SCAN": 2.03, "PBEsol": 1.88, "RPBE": 1.71}, "log10_of_the_hop's_rate_per_s": {"100 °C": {"r²SCAN": -20.7, "PBEsol": -20.1, "RPBE": -16.7, "spread": 4.0}, "400 °C": {"r²SCAN": -5.5, "PBEsol": -5.2, "RPBE": -3.3, "spread": 2.2}}, "in_r²SCAN": {"start's_distance_from_the_void_Å": 2.1, "at_the_start": {"neighbours": {"Ti": {"count": 8, "shortest_Å": 2.72, "mean_Å": 2.97}}, "charge_e": -1.09, "volume_Å³": 28.0, "moment_μB": 0.0, "atoms_near": "Ti 0.11 2.17 1.64; Ti 1.16 -0.27 -2.50; Ti -1.87 -0.64 -2.07; Ti -2.60 0.47 1.25; Ti 1.13 -2.70 -0.21; Ti 2.31 1.86 -0.39; Si -0.97 -0.52 2.90; Ti 1.77 -0.31 2.60; Si 3.06 -0.51 -0.79; Si 0.16 -2.47 2.26; Si -2.58 -2.21 0.14; Ti -1.96 2.72 -0.69; Si 0.47 2.30 -2.55; Si 0.36 3.53 -0.54"}, "host_atoms_displaced_over_1_Å_at_the_start": {"Si": 9, "Ti": 1}, "rise_in_the_cell's_pressure_on_insertion_GPa": 2.94, "estimated_change_at_a_relaxed_volume_eV": {"solution_energy": -0.31, "barrier": -0.21}, "at_the_top": {"neighbours": {"Si": {"count": 3, "shortest_Å": 2.51, "mean_Å": 2.74}, "Ti": {"count": 6, "shortest_Å": 2.67, "mean_Å": 2.86}}, "charge_e": -0.78, "volume_Å³": 24.6, "moment_μB": 0.0}, "moving_most_across_the_top": "Si, 2.5 Å from the guest", "at_the_end": {"neighbours": {"Si": {"count": 2, "shortest_Å": 2.71, "mean_Å": 2.81}, "Ti": {"count": 6, "shortest_Å": 2.64, "mean_Å": 2.93}}, "charge_e": -0.66, "volume_Å³": 24.9, "moment_μB": 0.0}, "jump_Å": 2.36, "neighbours_left_behind": 4, "other_atoms_that_moved_over_1_Å": ["Si 3.2", "Si 2.3", "Si 2.0", "Ti 1.7", "Ti 1.5", "Si 1.2", "Si 1.1"], "band": [[0.0, 0.0], [0.2, 0.34], [0.6, 0.64], [0.8, 1.4], [0.9, 1.83], [1.4, 2.36], [1.6, 1.22], [2.1, 0.24], [2.1, 1.1], [2.2, 1.71], [2.4, 1.97]], "band's_warnings": ["neb_end_point"], "other_bands'_tops_eV": ["2.57 (unfinished)", "2.99 (unfinished)"], "moved_with_spin": false, "rise_in_the_cell's_pressure_from_start_to_top_GPa": 0.88}}, {"cell": 2, "took_the_site_of_a_host_atom": "Si", "solution_energy_eV": {"r²SCAN": 1.09, "PBEsol": 1.1, "RPBE": 1.21}, "barrier_eV": {"r²SCAN": 2.75, "PBEsol": 2.63, "RPBE": 2.42}, "top_over_the_element_eV": {"r²SCAN": 3.83, "PBEsol": 3.73, "RPBE": 3.63}, "end_over_start_eV": {"r²SCAN": 2.66, "PBEsol": 2.58, "RPBE": 2.37}, "log10_of_the_hop's_rate_per_s": {"100 °C": {"r²SCAN": -24.2, "PBEsol": -22.6, "RPBE": -19.8, "spread": 4.4}, "400 °C": {"r²SCAN": -7.4, "PBEsol": -6.5, "RPBE": -5.0, "spread": 2.4}}, "in_r²SCAN": {"start's_distance_from_the_void_Å": 1.9, "at_the_start": {"neighbours": {"Si": {"count": 2, "shortest_Å": 2.86, "mean_Å": 2.89}, "Ti": {"count": 7, "shortest_Å": 2.64, "mean_Å": 2.89}}, "charge_e": -1.0, "volume_Å³": 26.4, "moment_μB": 0.0, "atoms_near": "Ti -0.28 0.18 -2.62; Ti 1.38 -0.67 2.20; Ti -1.62 1.88 1.29; Ti -0.87 -2.36 1.23; Si -0.97 -2.22 -1.52; Si -0.11 2.70 -1.07; Ti -2.84 -0.48 -0.47; Ti 1.65 -2.23 -1.42; Si 3.08 0.40 0.65; Ti 1.63 2.67 1.02; Si 2.25 0.11 -2.48; Si -0.49 0.72 3.30"}, "host_atoms_displaced_over_1_Å_at_the_start": {"Si": 2}, "rise_in_the_cell's_pressure_on_insertion_GPa": 2.12, "estimated_change_at_a_relaxed_volume_eV": {"solution_energy": -0.16, "barrier": -0.12}, "at_the_top": {"neighbours": {"Si": {"count": 2, "shortest_Å": 2.64, "mean_Å": 2.76}, "Ti": {"count": 6, "shortest_Å": 2.65, "mean_Å": 2.85}}, "charge_e": -0.73, "volume_Å³": 24.0, "moment_μB": 0.0, "cell's_moment_μB": 0.6, "atoms_near": "Si 2.03 -1.66 -0.35; Ti -2.47 -0.23 -0.93; Ti -0.39 2.22 1.65; Ti -0.87 -0.83 2.56; Ti 2.50 0.61 -1.25; Si 1.45 -1.26 2.15; Ti -0.01 2.06 -2.12; Ti -0.31 -2.96 -0.43; Si -0.94 -1.64 -2.37; Si -2.10 2.19 -0.34; Si 2.33 1.46 1.48; Si 1.61 2.80 -0.37"}, "moving_most_across_the_top": "Si, 3.0 Å from the guest", "at_the_end": {"neighbours": {"Si": {"count": 2, "shortest_Å": 2.62, "mean_Å": 2.76}, "Ti": {"count": 6, "shortest_Å": 2.62, "mean_Å": 2.82}}, "charge_e": -0.8, "volume_Å³": 24.4, "moment_μB": 0.0, "cell's_moment_μB": 1.0}, "jump_Å": 2.34, "neighbours_left_behind": 5, "other_atoms_that_moved_over_1_Å": ["Si 2.4", "Ti 1.4", "Si 1.1"], "band": [[0.0, 0.0], [0.2, 0.39], [0.3, 0.8], [0.4, 0.82], [0.9, 0.92], [1.3, 1.47], [1.5, 2.3], [1.9, 2.53], [2.2, 2.72], [2.3, 2.63], [2.3, 2.61]], "other_bands'_tops_eV": ["3.40 (unfinished)", "3.22 (unfinished)"], "moved_with_spin": false, "rise_in_the_cell's_pressure_from_start_to_top_GPa": 0.68}}, {"cell": 2, "took_the_site_of_a_host_atom": "Ti", "solution_energy_eV": {"r²SCAN": 1.21, "PBEsol": 1.1, "RPBE": 1.29}, "barrier_eV": {"r²SCAN": 0.88, "PBEsol": 0.94, "RPBE": 0.82}, "top_over_the_element_eV": {"r²SCAN": 2.09, "PBEsol": 2.04, "RPBE": 2.11}, "end_over_start_eV": {"r²SCAN": 0.54, "PBEsol": 0.61, "RPBE": 0.54}, "log10_of_the_hop's_rate_per_s": {"100 °C": {"r²SCAN": 1.1, "PBEsol": 0.2, "RPBE": 1.8, "spread": 1.6}, "400 °C": {"r²SCAN": 6.6, "PBEsol": 6.1, "RPBE": 7.0, "spread": 0.9}}, "in_r²SCAN": {"start's_distance_from_the_void_Å": 1.8, "at_the_start": {"neighbours": {"Si": {"count": 3, "shortest_Å": 2.73, "mean_Å": 2.87}, "Ti": {"count": 5, "shortest_Å": 2.63, "mean_Å": 2.75}}, "charge_e": -0.76, "volume_Å³": 24.3, "moment_μB": 0.0, "atoms_near": "Ti 2.35 -0.70 0.95; Ti -2.67 0.27 -0.20; Si -1.13 1.89 1.60; Ti 1.37 1.28 -2.08; Ti -0.69 -0.58 2.66; Ti -0.21 -2.71 0.75; Si -1.57 -1.90 -1.59; Si -1.21 0.38 -2.65; Si 0.34 3.03 0.05; Si 1.74 -1.20 -2.35; Si 2.36 -2.63 -0.53"}, "host_atoms_displaced_over_1_Å_at_the_start": {"Si": 2, "Ti": 2}, "rise_in_the_cell's_pressure_on_insertion_GPa": 2.11, "estimated_change_at_a_relaxed_volume_eV": {"solution_energy": -0.16, "barrier": -0.03}, "at_the_top": {"neighbours": {"Si": {"count": 3, "shortest_Å": 2.7, "mean_Å": 2.73}, "Ti": {"count": 6, "shortest_Å": 2.6, "mean_Å": 2.96}}, "charge_e": -0.68, "volume_Å³": 23.8, "moment_μB": 0.0, "atoms_near": "Ti 1.80 0.81 1.68; Ti -0.37 -2.27 1.35; Si -1.44 0.83 -2.13; Si 1.12 -0.46 -2.45; Si -2.01 -1.46 -1.19; Ti 1.39 1.90 -1.55; Ti -2.77 0.75 0.39; Si -0.75 2.15 2.05; Si 2.50 -1.64 0.87; Ti 0.07 -2.80 -1.85; Ti -0.75 -0.20 3.34; Si 0.43 3.41 0.41"}, "moving_most_across_the_top": "the guest", "at_the_end": {"neighbours": {"Si": {"count": 2, "shortest_Å": 2.58, "mean_Å": 2.65}, "Ti": {"count": 6, "shortest_Å": 2.74, "mean_Å": 2.85}}, "charge_e": -0.91, "volume_Å³": 25.7, "moment_μB": 0.0}, "jump_Å": 2.58, "neighbours_left_behind": 5, "other_atoms_that_moved_over_1_Å": ["Si 1.9", "Si 1.5", "Ti 1.4", "Si 1.3", "Ti 1.2"], "band": [[0.0, 0.0], [0.1, -0.02], [0.1, -0.01], [0.2, 0.04], [0.4, 0.21], [0.5, 0.45], [0.8, 0.88], [2.0, 0.63], [2.4, 0.59], [2.5, 0.56], [2.6, 0.5]], "band's_warnings": ["neb_end_point"], "other_bands'_tops_eV": ["1.38", "1.41", "1.82 (unfinished)", "3.15 (unfinished)"], "moved_with_spin": false, "rise_in_the_cell's_pressure_from_start_to_top_GPa": 0.18}}, {"cell": 3, "took_the_site_of_a_host_atom": "Si", "solution_energy_eV": {"r²SCAN": 1.21, "PBEsol": 1.03, "RPBE": 1.19}, "end_over_start_eV": {"PBEsol": 0.36, "RPBE": 0.21}, "log10_of_the_hop's_rate_per_s": {"100 °C": {"r²SCAN": 3.1, "PBEsol": 2.4, "RPBE": 4.1, "spread": 1.7}, "400 °C": {"r²SCAN": 7.7, "PBEsol": 7.3, "RPBE": 8.3, "spread": 1.0}}, "in_r²SCAN": {"start's_distance_from_the_void_Å": 2.0, "at_the_start": {"neighbours": {"Si": {"count": 2, "shortest_Å": 2.54, "mean_Å": 2.59}, "Ti": {"count": 7, "shortest_Å": 2.71, "mean_Å": 2.89}}, "charge_e": -0.95, "volume_Å³": 24.6, "moment_μB": 0.0}, "host_atoms_displaced_over_1_Å_at_the_start": {"Si": 2}, "rise_in_the_cell's_pressure_on_insertion_GPa": 2.05, "estimated_change_at_a_relaxed_volume_eV": {"solution_energy": -0.15, "barrier": -0.09}, "at_the_top": {"neighbours": {"Si": {"count": 3, "shortest_Å": 2.59, "mean_Å": 2.69}, "Ti": {"count": 6, "shortest_Å": 2.69, "mean_Å": 2.9}}, "charge_e": -0.68, "volume_Å³": 23.5, "moment_μB": 0.0, "cell's_moment_μB": 0.4, "atoms_near": "Si 1.05 2.11 -1.07; Si 1.46 -2.03 -0.96; Ti -2.46 -1.05 0.26; Ti 2.73 0.42 -0.09; Si -2.28 1.60 -0.14; Ti 1.59 -1.65 1.65; Ti -1.35 0.74 -2.39; Ti -0.43 0.35 2.81; Si -0.37 -2.99 0.15; Si 2.05 0.81 2.47; Si -1.43 -1.97 2.33; Ti -0.72 -2.25 -2.44; Ti 1.11 2.90 1.48"}, "moving_most_across_the_top": "Si, 2.7 Å from the guest", "at_the_end": {"neighbours": {"Si": {"count": 4, "shortest_Å": 2.59, "mean_Å": 2.77}, "Ti": {"count": 8, "shortest_Å": 2.76, "mean_Å": 2.95}}, "charge_e": -0.77, "volume_Å³": 22.9, "moment_μB": 0.0}, "jump_Å": 2.18, "neighbours_left_behind": 3, "other_atoms_that_moved_over_1_Å": ["Si 1.9", "Si 1.6", "Si 1.3"], "band": [[0.0, 0.0], [0.1, 0.16], [0.6, 0.23], [1.0, 0.38], [1.5, 0.75], [2.0, 0.44], [2.2, 0.37]], "other_bands'_tops_eV": ["1.36", "1.74 (unfinished)", "3.04 (unfinished)", "3.43 (unfinished)"], "moved_with_spin": false, "rise_in_the_cell's_pressure_from_start_to_top_GPa": 0.52}}, {"cell": 3, "solution_energy_eV": {"r²SCAN": 1.02, "PBEsol": 0.72, "RPBE": 0.96}, "barrier_eV": {"r²SCAN": 1.82, "PBEsol": 2.03, "RPBE": 1.69}, "top_over_the_element_eV": {"r²SCAN": 2.83, "PBEsol": 2.76, "RPBE": 2.65}, "end_over_start_eV": {"r²SCAN": 1.71, "PBEsol": 2.04, "RPBE": 1.65}, "log10_of_the_hop's_rate_per_s": {"100 °C": {"r²SCAN": -11.7, "PBEsol": -14.6, "RPBE": -9.9, "spread": 4.7}, "400 °C": {"r²SCAN": -0.5, "PBEsol": -2.1, "RPBE": 0.5, "spread": 2.6}}, "in_r²SCAN": {"start's_distance_from_the_void_Å": 1.0, "at_the_start": {"neighbours": {"Si": {"count": 2, "shortest_Å": 2.72, "mean_Å": 2.77}, "Ti": {"count": 7, "shortest_Å": 2.63, "mean_Å": 2.82}}, "charge_e": -1.03, "volume_Å³": 24.8, "moment_μB": 0.0, "cell's_moment_μB": 0.4, "atoms_near": "Ti -1.37 -2.24 0.19; Ti 2.28 0.64 1.25; Si 1.69 1.43 -1.58; Ti -0.68 0.09 2.67; Ti -0.07 2.77 -0.10; Si -0.76 -1.05 -2.50; Ti -2.70 0.20 -0.83; Ti 1.67 -1.37 -1.86; Ti 1.04 -2.25 2.08; Si 0.52 2.28 2.30; Si -1.40 1.91 -2.44; Si -3.06 -0.76 1.57; Si 0.90 -3.45 -0.15"}, "host_atoms_displaced_over_1_Å_at_the_start": {"Si": 7, "Ti": 4}, "rise_in_the_cell's_pressure_on_insertion_GPa": 2.06, "estimated_change_at_a_relaxed_volume_eV": {"solution_energy": -0.15, "barrier": -0.15}, "at_the_top": {"neighbours": {"Si": {"count": 3, "shortest_Å": 2.69, "mean_Å": 2.75}, "Ti": {"count": 9, "shortest_Å": 2.84, "mean_Å": 3.06}}, "charge_e": -0.83, "volume_Å³": 26.1, "moment_μB": 0.0, "cell's_moment_μB": 1.0, "atoms_near": "Si -1.54 2.10 -0.66; Si -1.13 -0.97 2.30; Si 2.46 -0.39 -1.35; Ti 2.07 -1.80 0.76; Ti -1.18 -2.61 0.18; Ti -2.84 -0.19 0.46; Ti 2.29 1.31 1.23; Ti -1.19 1.48 2.22; Ti 0.40 1.66 -2.53; Ti 1.09 -2.63 -1.75; Ti 1.07 -0.15 3.16; Ti 0.60 3.33 -0.15; Si 1.17 -0.60 -3.34"}, "moving_most_across_the_top": "the guest", "at_the_end": {"neighbours": {"Si": {"count": 3, "shortest_Å": 2.7, "mean_Å": 2.74}, "Ti": {"count": 8, "shortest_Å": 2.81, "mean_Å": 2.98}}, "charge_e": -0.86, "volume_Å³": 25.9, "moment_μB": 0.0, "cell's_moment_μB": 0.5}, "jump_Å": 3.29, "neighbours_left_behind": 6, "other_atoms_that_moved_over_1_Å": ["Ti 1.9", "Ti 1.7", "Si 1.2"], "band": [[0.0, 0.0], [0.1, 0.11], [0.3, 0.79], [0.7, 0.67], [1.2, 0.32], [1.3, 0.33], [1.4, 0.49], [2.0, 1.14], [2.6, 1.76], [3.2, 1.96], [3.3, 1.81]], "other_bands'_tops_eV": ["1.44 (to no well)", "2.54 (unfinished)", "3.33 (unfinished)"], "moved_with_spin": false, "rise_in_the_cell's_pressure_from_start_to_top_GPa": 0.85}}], "run_times": ["a search for paths on the learned potential PET-MAD-S 1.6 (109 atoms): 4,106 s on 16 vCPUs (Intel Xeon).", "r²SCAN relaxations and elastic bands in our DFT code, for a guest in a void, 17 runs (109 atoms): 20 to 102 s each on one H100.", "searches for saddles and their ends with a learned potential, and not DFT, 8 runs (109 atoms): 31 to 78 s each on one shared H100.", "searches for lower electronic states, and single points in r²SCAN, PBEsol and RPBE, in our DFT code, 7 runs (108 to 109 atoms): 35 to 145 s each on one H100.", "a search for paths on the learned potential PET-MAD-S 1.6, 2 runs (109 atoms): 1,495 to 1,544 s each on 4 vCPUs (Intel Xeon).", "r²SCAN relaxation of an element's crystal in our DFT code (2 atoms): 18 s on 8 vCPUs (AMD EPYC).", "PBEsol relaxation of an element's crystal in our DFT code (2 atoms): 12 s on 8 vCPUs (AMD EPYC).", "RPBE relaxation of an element's crystal in our DFT code (2 atoms): 16 s on 8 vCPUs (AMD EPYC).", "searches for lower electronic states, and single points in r²SCAN, PBEsol and RPBE, in our DFT code, 2 runs (108 atoms): 31 to 33 s each on one H200."]}